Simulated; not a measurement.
{"formula": "BaAl4S7", "space_group": "Pmn2_1", "property": "Bader charges", "method": {"name": "r²SCAN, with Bader's analysis of the density", "program": "our DFT code", "known_error": "In our tests on over 100 crystals, our DFT code's and VASP's mean charges of an element differed by 0.01 e in the median, and by about 0.3 e at most, in perchlorates, where our DFT code's match a calculation with all the electrons."}, "notes": ["Sites are numbered by element in the order of the structure's list, and are given only where an element's atoms differ by 0.05 e or more.", "A Bader charge is not an oxidation state: in a salt it's usually smaller, and in an alloy it also counts how the atoms share the space.", "Our own script averages the atoms' charges, and gives any maximum of the density on a bond between two like atoms of a non-metal or metalloid to those atoms.", "The remaining notes are on the crystal's structure and ground state.", "The gap in r²SCAN is typically 20 to 30% too narrow, by our tests."], "values": {"mean_charges_e": {"Ba": 1.62, "Al": 2.35, "S": -1.57}, "charges_of_unlike_sites_e": {"S1": -1.54, "S2": -1.56, "S3": -1.56, "S4": -1.62}, "mean_basin_volumes_Å3": {"Ba": 29.4, "Al": 5.1, "S": 32.3}}, "structure": {"cell": {"a": 14.909, "b": 6.253, "c": 5.925}, "sites": [["Ba", "2a", 0, 0.1561, 0], ["Al", "4b", 0.1194, 0.6708, 0.4007], ["Al", "4b", 0.2479, 0.1848, 0.4175], ["S", "2a", 0, 0.8556, 0.515], ["S", "4b", 0.1168, 0.3282, 0.5056], ["S", "4b", 0.1193, 0.694, 0.0231], ["S", "4b", 0.2511, 0.1672, 0.0284]], "relaxed_in": "r²SCAN", "starting_structure": "a measured one from the Crystallography Open Database"}, "ground_state": {"method": "r²SCAN", "program": "our DFT code", "energy_above_hull_meV_per_atom": 0, "magnetic_order": "none"}, "run_times": {"this_property": ["Our DFT code, r²SCAN single point with Bader charges (24 atoms, 80 k-points): 13 s on 16 vCPUs (AMD EPYC)."]}}